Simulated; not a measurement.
{"material": "amorphous Ti₀.₉Al₀.₁O₁.₆₇N₀.₁₉ on GaN", "family": "amorphous insulators on GaN and silicon carbide", "design": {"channel": "GaN", "host": "Ti", "guest": "Al", "share": 0.1, "nitrogen": 0.1}, "what": "one cell of amorphous Ti₀.₉Al₀.₁O₁.₆₇N₀.₁₉", "formula": "Al4Ti34N8O62", "method": "Quenched from the melt with the learned potential PET-MAD, which also gave the vibrations, and relaxed with its cell in r²SCAN (our DFT code). The gap with vibrations is from one snapshot, so its difference from the gap at rest is noisy. A gap is at Γ. It passes over one filled level for every 20 anions, and up to as many empty ones that are spread over fewer than ten atoms. The optical permittivity is from r²SCAN in VASP.", "check_against_measurements": {"summary": "Barriers for holes were compared with 18 photoemission values from three groups, mostly of simple oxides on GaN. A change of insulator within one group's values was 0.63 eV off, against 1.03 eV for predicting no change, but among the metal oxides alone it was hardly better than predicting no change. Barriers for electrons failed the same check (1.6 eV off, no better than no change), and oxynitrides, the interface's own dipole and the other properties are unchecked.", "properties": {"barrier for holes": {"bar": "missed, with an error in a change of 0.63 eV, where 0.5 was allowed and predicting no change gives 1.03", "least_change_taken_as_resolved": "0.65 eV"}}, "failed": {"barrier for electrons": "an error in a change of 1.63 eV, against a bar of 0.50 and 1.60 for predicting no change"}}, "known_limit": "Against 12 measured cases on GaN and SiC, ten of this method's conduction edges were within about 0.8 eV, as often high as low. MgO's was about 3 eV too low, and that of an oxide of Al and Ti 1.5 eV too high. So a change in the barrier for electrons between insulators was no better than predicting none.", "caveats": ["By our own rule, a cell is partly crystallised if its cations' strongest Bragg peak is over half a perfect crystal's. Glassy ones have 0.15 to 0.4 of it, and some lie between.", "The hybrid's gaps of these glasses can miss those of real films by about 2 eV either way. Silica's is 9.9 eV against a measured 8.9 (Afanas'ev and Stesmans, 2000), and MgO's barriers on GaN are 2.3 eV for holes and 0.1 for electrons, against a measured 1.2 and 2.8 (Supardan and colleagues, 2019)."], "quench_ps": 14.4, "partly_crystallised": false, "gap_ev": {"r2scan": 2.839, "hse06": 3.909, "dielectric_dependent_pbe0": 4.12, "dielectric_dependent_pbe0_with_vibrations": 3.931}, "cations": {"Al": {"anions_around": 4.5, "median_bond_angstrom": 1.806}, "Ti": {"anions_around": 5.618, "median_bond_angstrom": 1.951}}, "largest_force_left_ev_angstrom": 0.045, "structure_from_learned_potential": {"lattice_angstrom": [[11.055, 0.0, 0.0], [0.0, 11.055, 0.0], [0.0, 0.0, 11.055]], "sites_fractional": [["O", 0.1693, 0.6644, 0.0518], ["O", 0.4491, 0.0348, 0.1342], ["O", 0.5019, 0.3469, 0.6088], ["O", 0.3137, 0.6503, 0.6815], ["N", 0.2018, 0.4895, 0.8679], ["O", 0.1332, 0.4899, 0.1915], ["Ti", 0.3237, 0.0446, 0.508], ["Ti", 0.1287, 0.7799, 0.2022], ["Ti", 0.5119, 0.881, 0.1488], ["O", 0.0052, 0.3257, 0.924], ["Ti", 0.7678, 0.4985, 0.0733], ["O", 0.5063, 0.8287, 0.3058], ["N", 0.3213, 0.2085, 0.5737], ["Ti", 0.1038, 0.5032, 0.0215], ["Ti", 0.8035, 0.3056, 0.6004], ["O", 0.8883, 0.2865, 0.7496], ["Ti", 0.775, 0.7949, 0.002], ["O", 0.3895, 0.5061, 0.0299], ["O", 0.4641, 0.3736, 0.8316], ["O", 0.8026, 0.3384, 0.012], ["Ti", 0.9116, 0.2257, 0.0604], ["Ti", 0.083, 0.0445, 0.605], ["Ti", 0.3079, 0.3759, 0.9299], ["O", 0.7931, 0.1237, 0.1097], ["O", 0.0604, 0.4058, 0.3754], ["N", 0.6719, 0.6502, 0.3568], ["Ti", 0.9494, 0.8068, 0.4683], ["O", 0.3048, 0.0086, 0.3429], ["O", 0.3984, 0.2947, 0.1657], ["N", 0.1295, 0.1186, 0.4577], ["Al", 0.8295, 0.0329, 0.6336], ["O", 0.199, 0.1545, 0.2076], ["O", 0.4857, 0.0035, 0.5325], ["O", 0.9465, 0.2875, 0.5109], ["Ti", 0.3365, 0.6705, 0.0498], ["O", 0.741, 0.5372, 0.918], ["Ti", 0.181, 0.5599, 0.7155], ["N", 0.8254, 0.8232, 0.3554], ["O", 0.5285, 0.6192, 0.7847], ["Al", 0.5071, 0.7518, 0.876], ["O", 0.5681, 0.5614, 0.5781], ["O", 0.3099, 0.8012, 0.1773], ["O", 0.4081, 0.5981, 0.226], ["Ti", 0.8335, 0.6634, 0.2868], ["Ti", 0.6559, 0.1446, 0.4096], ["Ti", 0.2427, 0.8255, 0.7598], ["Al", 0.9486, 0.7116, 0.7563], ["O", 0.6068, 0.8038, 0.5579], ["O", 0.4962, 0.1029, 0.7569], ["O", 0.9455, 0.5245, 0.0079], ["Ti", 0.4779, 0.7011, 0.6211], ["N", 0.2267, 0.9482, 0.6254], ["Ti", 0.5659, 0.4634, 0.7304], ["Ti", 0.1359, 0.3004, 0.5135], ["O", 0.8485, 0.4822, 0.253], ["O", 0.9417, 0.9747, 0.5304], ["O", 0.4963, 0.7529, 0.042], ["O", 0.6719, 0.8946, 0.1254], ["O", 0.1702, 0.4391, 0.6008], ["O", 0.5006, 0.4331, 0.36], ["O", 0.9858, 0.2825, 0.2015], ["O", 0.7215, 0.4149, 0.7242], ["Ti", 0.4683, 0.4438, 0.1786], ["Ti", 0.0198, 0.2019, 0.8101], ["O", 0.1086, 0.2078, 0.6714], ["O", 0.1506, 0.9102, 0.8629], ["O", 0.458, 0.8408, 0.7394], ["O", 0.1104, 0.918, 0.1091], ["O", 0.8973, 0.7629, 0.6172], ["Ti", 0.557, 0.9685, 0.6774], ["O", 0.7655, 0.2353, 0.3246], ["Ti", 0.6287, 0.511, 0.4326], ["Ti", 0.8858, 0.3485, 0.3479], ["O", 0.7136, 0.9604, 0.7072], ["O", 0.9549, 0.0479, 0.2699], ["Ti", 0.8687, 0.4373, 0.8525], ["O", 0.2833, 0.2373, 0.8379], ["O", 0.999, 0.6831, 0.2072], ["O", 0.2609, 0.3238, 0.3751], ["O", 0.9191, 0.7956, 0.8915], ["Ti", 0.1174, 0.0352, 0.3118], ["O", 0.9581, 0.636, 0.4175], ["O", 0.6203, 0.4507, 0.135], ["Ti", 0.8132, 0.996, 0.2094], ["N", 0.7336, 0.1586, 0.5655], ["Ti", 0.3567, 0.7146, 0.3225], ["O", 0.3365, 0.7456, 0.8982], ["O", 0.9527, 0.0589, 0.7361], ["O", 0.7619, 0.4172, 0.4721], ["O", 0.9973, 0.1017, 0.9621], ["O", 0.883, 0.9079, 0.0772], ["Ti", 0.1569, 0.3241, 0.2272], ["Ti", 0.4133, 0.3054, 0.4599], ["Ti", 0.3763, 0.137, 0.2363], ["Ti", 0.4081, 0.2357, 0.7259], ["O", 0.3983, 0.7116, 0.4811], ["Al", 0.0696, 0.5655, 0.3215], ["O", 0.0895, 0.8679, 0.3513], ["O", 0.1094, 0.7192, 0.7336], ["O", 0.7733, 0.6703, 0.1187], ["O", 0.1978, 0.6645, 0.3361], ["O", 0.9518, 0.5485, 0.7641], ["O", 0.6604, 0.8035, 0.8931], ["Ti", 0.0224, 0.9329, 0.9721], ["O", 0.6853, 0.9983, 0.3438], ["Ti", 0.6512, 0.8177, 0.4008], ["N", 0.4863, 0.1836, 0.3726], ["O", 0.1947, 0.3454, 0.055]]}, "structure_after_r2scan": {"lattice_angstrom": [[10.924, -0.116, -0.099], [-0.116, 11.18, 0.317], [-0.099, 0.317, 10.751]], "sites_fractional": [["O", 0.1688, 0.6548, 0.0452], ["O", 0.4311, 0.0272, 0.1241], ["O", 0.5499, 0.3206, 0.5712], ["O", 0.3143, 0.6851, 0.6617], ["N", 0.2277, 0.5056, 0.8634], ["O", 0.1031, 0.4863, 0.1871], ["Ti", 0.3264, 0.0652, 0.4946], ["Ti", 0.1258, 0.7862, 0.1975], ["Ti", 0.4729, 0.872, 0.1674], ["O", 0.0351, 0.355, 0.8873], ["Ti", 0.7935, 0.4829, 0.0866], ["O", 0.4676, 0.8108, 0.3339], ["N", 0.3284, 0.2295, 0.5732], ["Ti", 0.1073, 0.4977, 0.0056], ["Ti", 0.7643, 0.2991, 0.6099], ["O", 0.8647, 0.2667, 0.7683], ["Ti", 0.7879, 0.774, 0.9864], ["O", 0.4202, 0.5158, 0.0116], ["O", 0.4915, 0.3896, 0.8193], ["O", 0.8341, 0.3312, 0.0243], ["Ti", 0.8947, 0.1872, 0.1037], ["Ti", 0.0885, 0.0467, 0.6148], ["Ti", 0.3287, 0.3766, 0.9384], ["O", 0.7514, 0.1103, 0.1249], ["O", 0.0585, 0.403, 0.3949], ["N", 0.6685, 0.6477, 0.3626], ["Ti", 0.9493, 0.8045, 0.4622], ["O", 0.2925, 0.0154, 0.3329], ["O", 0.4137, 0.2935, 0.112], ["N", 0.1306, 0.1313, 0.4562], ["Al", 0.8338, 0.0182, 0.6407], ["O", 0.1896, 0.1679, 0.1988], ["O", 0.4938, 0.0281, 0.5275], ["O", 0.9119, 0.2795, 0.5309], ["Ti", 0.3338, 0.6618, 0.0456], ["O", 0.7397, 0.5389, 0.9088], ["Ti", 0.1817, 0.5694, 0.7112], ["N", 0.8273, 0.8236, 0.3425], ["O", 0.5245, 0.6507, 0.8009], ["Al", 0.4998, 0.7825, 0.8812], ["O", 0.5994, 0.5641, 0.624], ["O", 0.3036, 0.7844, 0.1803], ["O", 0.3832, 0.5727, 0.2149], ["Ti", 0.8256, 0.6602, 0.2881], ["Ti", 0.6392, 0.13, 0.4273], ["Ti", 0.2535, 0.8345, 0.7471], ["Al", 0.9562, 0.7086, 0.7432], ["O", 0.5839, 0.8034, 0.5457], ["O", 0.5203, 0.1227, 0.7672], ["O", 0.9442, 0.5298, 0.9925], ["Ti", 0.4844, 0.6908, 0.6256], ["N", 0.2399, 0.9639, 0.6124], ["Ti", 0.611, 0.5059, 0.7957], ["Ti", 0.1652, 0.3045, 0.5301], ["O", 0.8591, 0.4852, 0.2544], ["O", 0.9512, 0.9724, 0.5359], ["O", 0.4855, 0.7602, 0.0493], ["O", 0.6391, 0.8766, 0.1922], ["O", 0.1888, 0.4455, 0.6068], ["O", 0.5196, 0.43, 0.341], ["O", 0.9732, 0.274, 0.2328], ["O", 0.7389, 0.421, 0.7296], ["Ti", 0.4819, 0.4363, 0.1622], ["Ti", 0.0084, 0.2102, 0.8191], ["O", 0.1088, 0.2069, 0.6786], ["O", 0.1428, 0.9274, 0.8377], ["O", 0.457, 0.8716, 0.7404], ["O", 0.0954, 0.9054, 0.0787], ["O", 0.8814, 0.7591, 0.6087], ["Ti", 0.5706, 0.9926, 0.6803], ["O", 0.7475, 0.2362, 0.3442], ["Ti", 0.6114, 0.5173, 0.4576], ["Ti", 0.8741, 0.3415, 0.373], ["O", 0.7176, 0.9306, 0.7061], ["O", 0.9481, 0.0485, 0.2325], ["Ti", 0.8805, 0.4344, 0.8439], ["O", 0.312, 0.2533, 0.838], ["O", 0.9969, 0.6873, 0.2047], ["O", 0.2692, 0.3403, 0.3624], ["O", 0.9249, 0.7911, 0.8753], ["Ti", 0.1139, 0.0473, 0.3118], ["O", 0.9512, 0.6359, 0.4214], ["O", 0.6367, 0.4368, 0.1207], ["Ti", 0.7948, 0.9693, 0.2101], ["N", 0.7186, 0.1353, 0.5873], ["Ti", 0.3523, 0.6706, 0.3357], ["O", 0.3286, 0.7633, 0.8943], ["O", 0.9539, 0.0464, 0.7526], ["O", 0.7534, 0.4264, 0.4753], ["O", 0.9851, 0.1146, 0.9756], ["O", 0.852, 0.904, 0.0592], ["Ti", 0.1403, 0.3315, 0.2399], ["Ti", 0.429, 0.3095, 0.4391], ["Ti", 0.3683, 0.143, 0.2112], ["Ti", 0.4381, 0.2533, 0.721], ["O", 0.4355, 0.6074, 0.4752], ["Al", 0.055, 0.56, 0.3223], ["O", 0.0879, 0.8749, 0.3416], ["O", 0.1136, 0.7331, 0.7165], ["O", 0.7692, 0.657, 0.1164], ["O", 0.1893, 0.6513, 0.3535], ["O", 0.9749, 0.5497, 0.7502], ["O", 0.6562, 0.8212, 0.9109], ["Ti", 0.0117, 0.9407, 0.9352], ["O", 0.692, 0.9938, 0.3716], ["Ti", 0.6396, 0.8157, 0.3858], ["N", 0.4707, 0.1833, 0.349], ["O", 0.2012, 0.3603, 0.0596]]}, "run_times": ["r²SCAN and HSE06 on the channel's crystal in our DFT code (4 atoms): 11 s on 16 vCPUs (Intel Xeon).", "melt, quench and vibrations of the glass with PET-MAD, 6 runs (108 atoms): 2,006 to 2,192 s each on 4 vCPUs (AMD EPYC).", "r²SCAN relaxation of the glass in our DFT code, 6 runs (108 atoms): 226 to 893 s each on 16 vCPUs (AMD EPYC, Intel Xeon).", "levels of the glass in our DFT code, once with HSE06 and twice with dielectric-dependent PBE0, 6 runs (108 atoms): 317 to 508 s each on 16 vCPUs (AMD EPYC).", "melt and quench of the insulator on the channel with PET-MAD, 10 runs (291 atoms): 757 to 1,896 s each on 16 vCPUs (AMD EPYC, Intel Xeon).", "r²SCAN relaxation of the stack in our DFT code, 10 runs (381 atoms): 476 to 1,617 s each on 16 vCPUs (Intel Xeon)."]}